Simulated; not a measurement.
{"formula": "WNi2Rh", "space_group": "I-4m2", "property": "Bader charges", "method": {"name": "r²SCAN, with Bader's analysis of the density", "program": "our DFT code", "known_error": "In our tests on over 100 crystals, our DFT code's and VASP's mean charges of an element differed by 0.01 e in the median, and by about 0.3 e at most, in perchlorates, where our DFT code's match a calculation with all the electrons."}, "notes": ["A Bader charge is not an oxidation state: in a salt it's usually smaller, and in an alloy it also counts how the atoms share the space.", "Our own script averages the atoms' charges, and gives any maximum of the density on a bond between two like atoms of a non-metal or metalloid to those atoms.", "Electrons between the atoms, as in an electride, count as an atom's unless the density has a maximum there.", "The values leave out spin–orbit coupling."], "caution": "The crystal's structure or ground state is in some doubt; see the notes after the results.", "values": {"mean_charges_e": {"W": 0.94, "Ni": -0.17, "Rh": -0.6}, "mean_basin_volumes_Å3": {"W": 13.4, "Ni": 10.9, "Rh": 14.8}}, "structure": {"cell": {"a": 3.657, "c": 7.476}, "sites": [["W", "2a", 0, 0, 0], ["Ni", "2b", 0, 0, 0.5], ["Ni", "2c", 0, 0.5, 0.25], ["Rh", "2d", 0, 0.5, 0.75]], "relaxed_in": "r²SCAN", "starting_structure": "a calculated one from the Alexandria database"}, "ground_state": {"method": "r²SCAN", "program": "our DFT code", "energy_above_hull_meV_per_atom": 19, "magnetic_order": "none"}, "notes_on_the_results": {"notes": ["The remaining notes are on the crystal's structure and ground state.", "The crystal lies 19 meV per atom above another structure of this formula, one built by analogy with a form of WNi₂Ir, in space group Pnma."]}, "run_times": {"this_property": ["Our DFT code, r²SCAN single point with Bader charges (4 atoms, 4,500 k-points): 40 s on 4 vCPUs (AMD EPYC)."]}}